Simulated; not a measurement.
{"formula": "HfTiFe2Rh2Al2", "space_group": "P-4m2", "property": "elastic stiffness", "method": {"name": "r²SCAN, from the stresses under strains of about 1% with the atoms relaxed, at 0 K", "program": "dft", "known_error": "In our tests of r²SCAN on semiconductors and insulators without moments, the bulk modulus was typically 6% from the measured one (167 crystals), and the shear modulus 4%, mostly too high (57). The strained cells have tetrahedra with Blöchl's correction."}, "notes": ["The constants are the independent ones, in Voigt's notation, with x along a and y in the plane of a and b.", "The first three moduli are a polycrystal's, as Hill's means of Reuss's and Voigt's bounds, and they give the sound speeds and the Debye temperature. The hydrostatic bulk modulus is a single crystal's, in the limit of zero pressure. The minimum conductivity is Cahill's estimate of what vibrations alone would carry in the same solid fully disordered, at high temperature, and isn't the crystal's.", "An elastically stable crystal can still have unstable vibrations.", "The values leave out spin–orbit coupling.", "The remaining notes are on the crystal's structure and ground state.", "r²SCAN puts the magnetic metals Cr, Fe and Co too low in energy beside many of their compounds, so one that has been made can seem unstable, most of all where that element is among its competing phases.", "In an intermetallic compound, boride, carbide or silicide of a transition metal, the gap in r²SCAN can be too wide as well as too narrow."], "values": {"bulk_modulus_GPa": 205, "shear_modulus_GPa": 128, "young_modulus_GPa": 317, "poisson_ratio": 0.24, "elastically_stable": true, "elastic_constants_GPa": {"C11": 374, "C12": 120, "C13": 120, "C33": 377, "C44": 127, "C66": 130}, "density_g_per_cm3": 9.07, "hydrostatic_bulk_modulus_GPa": 205, "bulk_modulus_bounds_GPa": [205, 205], "shear_modulus_bounds_GPa": [128, 128], "universal_anisotropy_index": 0.0, "bulk_over_shear_modulus": 1.61, "young_moduli_along_x_y_z_GPa": [315, 315, 318], "linear_compressibilities_along_x_y_z_per_TPa": [1.63, 1.63, 1.61], "longitudinal_sound_speed_km_per_s": 6.43, "transverse_sound_speed_km_per_s": 3.75, "mean_sound_speed_km_per_s": 4.16, "debye_temperature_K": 518, "minimum_lattice_thermal_conductivity_W_per_m_K": 1.4}, "structure": {"cell": {"a": 4.258, "c": 6.036}, "sites": [["Hf", "1a", 0, 0, 0], ["Ti", "1c", 0.5, 0.5, 0.5], ["Fe", "2g", 0, 0.5, 0.2594], ["Rh", "2g", 0, 0.5, 0.7417], ["Al", "1b", 0.5, 0.5, 0], ["Al", "1d", 0, 0, 0.5]], "relaxed_in": "r²SCAN", "starting_structure": "a calculated one from the Open Quantum Materials Database"}, "ground_state": {"method": "r²SCAN", "program": "dft", "energy_above_hull_meV_per_atom": 38, "magnetic_order": "none"}, "run_times": {"this_property": ["r²SCAN relaxation in a fixed cell for the elastic constants, 4 runs (8 atoms, 2,816 k-points): from 33 s (3 steps) to 1.8 min (4 steps) on 16 vCPUs (Intel Xeon), summing to 3.9 min."]}}